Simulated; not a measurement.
{"material": "HfO2 with Mg on 3.12% of the cation sites and compensating vacancies on 1.56% of the O sites, as a (001) film at +1% biaxial strain", "series": ["Fluorite oxides with 1 Mg on cation sites and 1 anion vacancy, in a cell of 32 formula units, as a (001) film at +1% strain: the host changes", "HfO2 with 1 X on cation sites and 1 anion vacancy, in a cell of 32 formula units, as a (001) film at +1% strain: the element X changes", "HfO2 with 1 Mg on cation sites and 1 anion vacancy, in a cell of 32 formula units, as a (001) film: the strain changes"], "method": "Plane-wave PAW DFT in our DFT code, with static nuclei, in a neutral periodic cell of 32 formula units, Hf31MgO63. Structures were searched with the learned potential PET-MAD, which also proposed the steps, and relaxed on r²SCAN+rVV10's forces at the k-point (¼, ¼, ¼). Values in r²SCAN, PBEsol and LDA are each relaxed again in that functional, on its own lattice, and HSE06's are single points on the r²SCAN+rVV10 structures. Energies, gaps and charges are taken on four k-points that include Γ, after a search for lower electronic states, which also tries spin in the main method, and in the others if the gap is narrow. A gap is between the last filled and the first empty level there, a defect's included. The smooth cutoff is centred at 570 eV, or 510 eV in HSE06. The film is a bulk cell with no surfaces, whose plane is held at this strain from the same composition's stress-free polar phase (positive is tensile). It can stretch and shear out of that plane. The polar phase's long axis is a, its polar and spacer layers alternate along b, and its polar axis is c. Space groups are those of the pure oxides. Each phase was tested for a plateau by relaxing its atoms further, towards 0.001 eV/Å, and then its cell if they moved, and any fall of over 0.5 meV per formula unit was kept. The cations are in one fixed quasi-random arrangement. Coordinations are Hoppe's effective ones, with their weighted bond lengths. PET-MAD tried each compensating vacancy or guest anion on each site in turn, separately in each stress-free phase. The search for the tetragonal phase leans against forms in which Hf and Zr lose their eighth bond, and of two searches for a sevenfold phase, one that keeps it whole is preferred to one that half collapses. Each rival phase is clamped to the same plane, in the lowest of the orientations that fit it best. The polar phase has the film's named orientation, and is listed again in its own lowest one, which is the fair match for its rivals. Lattices are in the first one's axes. The orientations that are tried follow the pure phase's shape and symmetry, so with dopants or vacancies an untried one can lie lower. The other methods keep the main one's orientations, which needn't be their lowest, as the functionals differ in how far they favour a denser one. A phase that wasn't found may last in an orientation that fits less well. Two cells' levels are lined up by the mean electrostatic potential at their O atoms. There is no vibrational, surface or interface energy.", "known_errors": ["The checks against measurements give mean differences, for r²SCAN+rVV10 unless another method is named. Our marks were set beforehand. A value's is in brackets, and changes between compositions or stresses have to be within 50% of their size, with 80% going the right way.", "The polar phase's lattice constants, against measured ones of HfO2 with Ce, Y or Zr and of ZrO2: 0.6% off on 16 values (mark 1%). This met our marks.", "The HSE06 gap, against a film of Hf0.5Zr0.5O2: 6% too high on 1 value (mark 10%). This met our marks.", "The tetragonal phase's energy over the monoclinic's at 0 K, against the heats of that change in hot HfO2 and ZrO2: 28% too high on 2 values (mark 30%); the change is 98% off. This missed our marks.", "Whether the dopants with which one lab found a high remanent polarisation (Y, La, Sr, Ba, Nd, Sm and Er) favour polar over monoclinic HfO2, at 6.25%, more than those with a low one (Al, Ga, In, Mg, Co and Ni): 42 of 42 pairs go the right way. This met our marks. The order within either group wasn't tested.", "Which way HfO2's phases move with more Y, Sr, Ba, Mg or Ce, against experiment: 5 of 6 go the right way. This met our marks. The wrong one is Mg's.", "Other dopants weren't checked, nor the effects of vacancies or strain.", "VASP's r²SCAN+rVV10 differs by 6% on 23 energies (of 36 meV per formula unit on average).", "In undoped crystals, on 33 energies (of 47 meV per formula unit on average), the differences from the RPA are 6% for r²SCAN+rVV10, 33% for r²SCAN, 13% for PBEsol, 35% for LDA and 50% for HSE06.", "A doped cell's stress-free phases are searched twice, the second time harder. So a lower form may remain.", "Another quasi-random arrangement of the dopants changed 84 energies between phases by 24% on average, and 28 meV per formula unit at most."], "doubts": ["Some of these results are doubtful; see the notes after them."], "energy_over_the_polar_phase_meV_per_formula_unit": {"monoclinic (P2₁/c)": {"r²SCAN+rVV10": -43.1, "r²SCAN": -55.9, "PBEsol": -57.7, "LDA": -49.1, "HSE06": -61.2, "methods_agree_on_the_sign": "yes"}, "antipolar orthorhombic (Pbca)": {"r²SCAN+rVV10": -20.5, "r²SCAN": -15.8, "PBEsol": -17.6, "LDA": -20.2, "HSE06": -10.6, "methods_agree_on_the_sign": "yes"}, "tetragonal (P4₂/nmc)": {"r²SCAN+rVV10": 61.5, "r²SCAN": 59.8, "PBEsol": 56.4, "LDA": 56.9, "HSE06": 57.7, "methods_agree_on_the_sign": "yes"}, "best-oriented polar": {"r²SCAN+rVV10": -5.9, "r²SCAN": -5.8, "PBEsol": -5.5, "LDA": -5.6, "HSE06": -2.8, "methods_agree_on_the_sign": "yes"}}, "lowest_of_these": {"r²SCAN+rVV10": "monoclinic", "r²SCAN": "monoclinic", "PBEsol": "monoclinic", "LDA": "monoclinic", "HSE06": "monoclinic"}, "changes": {"from": "HfO2 with Mg on 3.12% of the cation sites and compensating vacancies on 1.56% of the O sites, as a (001) film at 0% biaxial strain", "the monoclinic (P2₁/c) phase's energy over that of the polar phase in the film's named orientation, in meV per formula unit": {"r²SCAN+rVV10": -4.2, "r²SCAN": -3.0, "PBEsol": -4.4, "LDA": -5.5, "HSE06": -3.6, "methods_agree_on_the_sign": "yes"}, "the antipolar orthorhombic (Pbca) phase's energy over that of the polar phase in the film's named orientation, in meV per formula unit": {"r²SCAN+rVV10": -5.6, "r²SCAN": -4.5, "PBEsol": -5.3, "LDA": -6.2, "HSE06": 0.6, "methods_agree_on_the_sign": "too close to tell"}, "the tetragonal (P4₂/nmc) phase's energy over that of the polar phase in the film's named orientation, in meV per formula unit": {"r²SCAN+rVV10": -0.1, "r²SCAN": -0.8, "PBEsol": 0.6, "LDA": 2.1, "HSE06": 1.4, "methods_agree_on_the_sign": "too close to tell", "note": "In the other case the tetragonal cell has lost many of its eighth bonds."}, "the best-oriented polar phase's energy over that of the polar phase in the film's named orientation, in meV per formula unit": {"r²SCAN+rVV10": -5.9, "r²SCAN": -5.8, "PBEsol": -5.5, "LDA": -5.6, "HSE06": -2.8, "methods_agree_on_the_sign": "yes"}, "the polar phase's gap, in eV": {"r²SCAN+rVV10": -0.02, "r²SCAN": -0.01, "PBEsol": -0.01, "LDA": -0.02, "HSE06": -0.02, "methods_agree_on_the_sign": "too close to tell"}, "the polar phase's last filled and first empty levels, in eV": {"HSE06": [-0.02, -0.03]}}, "phases": {"polar orthorhombic (Pca2₁)": {"search": "PET-MAD relaxed 17 starts, of which 17 kept this phase, and r²SCAN+rVV10 refined 1.", "r²SCAN+rVV10": {"a_b_c_A": [5.275, 5.065, 5.025], "angles_deg": [89.9, 90.0, 90.0], "volume_per_cation_site_A3": 33.57, "by_element": {"Mg": {"coordination": 5.4, "bond_A": 2.104, "bader_charge_e": 1.77}, "Hf": {"coordination": 6.7, "bond_A": 2.135, "bader_charge_e": 2.73}, "O": {"coordination": 3.4, "bond_A": 2.134, "bader_charge_e": -1.37}}, "mean_anion_shifts_from_fluorite_A": {"tetragonal_along_a": 0.352, "polar_along_c": 0.264, "antipolar_along_c": 0.27}, "mean_stress_in_the_plane_GPa": 4.5, "rms_shift_from_the_pure_phase_A": 0.08}, "r²SCAN": {"a_b_c_A": [5.291, 5.078, 5.042]}, "PBEsol": {"a_b_c_A": [5.273, 5.066, 5.023], "angles_deg": [89.9, 90.0, 90.0]}, "LDA": {"a_b_c_A": [5.226, 5.025, 4.976], "angles_deg": [89.9, 90.0, 90.0]}, "gap_eV": {"r²SCAN+rVV10": 4.17, "r²SCAN": 4.27, "PBEsol": 3.76, "LDA": 3.71, "HSE06": 5.35}, "lowest_sites_found": [{"what": "anion vacancy", "bonded_sites": ["Hf", "Hf", "Mg"], "nearest_dopant_A": 2.0}]}, "monoclinic (P2₁/c)": {"search": "PET-MAD relaxed 22 starts, of which 22 kept this phase, and r²SCAN+rVV10 refined 4.", "r²SCAN+rVV10": {"a_b_c_A": [5.275, 5.065, 5.212], "angles_deg": [99.1, 90.0, 90.0], "volume_per_cation_site_A3": 34.37, "by_element": {"Mg": {"coordination": 5.8, "bond_A": 2.124, "bader_charge_e": 1.77}, "Hf": {"coordination": 6.7, "bond_A": 2.129, "bader_charge_e": 2.72}, "O": {"coordination": 3.4, "bond_A": 2.13, "bader_charge_e": -1.37}}, "mean_stress_in_the_plane_GPa": 3.3}, "r²SCAN": {"a_b_c_A": [5.291, 5.078, 5.24], "angles_deg": [99.3, 89.9, 90.0]}, "PBEsol": {"a_b_c_A": [5.273, 5.066, 5.225], "angles_deg": [99.4, 90.0, 90.0]}, "LDA": {"a_b_c_A": [5.226, 5.025, 5.174], "angles_deg": [99.4, 90.0, 90.0]}, "gap_eV": {"r²SCAN+rVV10": 4.47, "r²SCAN": 4.56, "PBEsol": 4.01, "LDA": 3.96, "HSE06": 5.63}, "last_filled_and_first_empty_levels'_shifts_from_the_polar_phase_eV": {"HSE06": [-0.04, 0.24]}, "lowest_sites_found": [{"what": "anion vacancy", "bonded_sites": ["Hf", "Hf", "Mg"], "nearest_dopant_A": 2.1}]}, "antipolar orthorhombic (Pbca)": {"search": "PET-MAD relaxed 18 starts, of which 18 kept this phase, and r²SCAN+rVV10 refined 2.", "r²SCAN+rVV10": {"a_b_c_A": [5.275, 5.065, 4.961], "angles_deg": [90.0, 89.6, 90.0], "volume_per_cation_site_A3": 33.14, "by_element": {"Mg": {"coordination": 5.9, "bond_A": 2.136, "bader_charge_e": 1.77}, "Hf": {"coordination": 6.8, "bond_A": 2.135, "bader_charge_e": 2.73}, "O": {"coordination": 3.4, "bond_A": 2.133, "bader_charge_e": -1.37}}, "mean_stress_in_the_plane_GPa": 3.0}, "r²SCAN": {"a_b_c_A": [5.291, 5.078, 4.975], "angles_deg": [90.0, 89.6, 90.0]}, "PBEsol": {"a_b_c_A": [5.273, 5.066, 4.96], "angles_deg": [90.0, 89.6, 90.0]}, "LDA": {"a_b_c_A": [5.226, 5.025, 4.917], "angles_deg": [90.0, 89.6, 90.0]}, "gap_eV": {"r²SCAN+rVV10": 4.34, "r²SCAN": 4.45, "PBEsol": 3.91, "LDA": 3.85, "HSE06": 5.51}, "last_filled_and_first_empty_levels'_shifts_from_the_polar_phase_eV": {"HSE06": [-0.08, 0.08]}, "lowest_sites_found": [{"what": "anion vacancy", "bonded_sites": ["Hf", "Hf", "Mg"], "nearest_dopant_A": 2.0}]}, "tetragonal (P4₂/nmc)": {"search": "PET-MAD relaxed 17 starts, of which 17 kept this phase, and r²SCAN+rVV10 refined 1.", "r²SCAN+rVV10": {"a_b_c_A": [5.275, 5.065, 5.039], "angles_deg": [87.6, 90.4, 90.0], "volume_per_cation_site_A3": 33.63, "by_element": {"Mg": {"coordination": 4.5, "bond_A": 2.05, "bader_charge_e": 1.76}, "Hf": {"coordination": 6.4, "bond_A": 2.127, "bader_charge_e": 2.73}, "O": {"coordination": 3.3, "bond_A": 2.128, "bader_charge_e": -1.37}}, "mean_stress_in_the_plane_GPa": 3.8, "rms_shift_from_the_pure_phase_A": 0.28, "share_of_Hf_and_Zr_with_eight_bonds_of_those_that_vacancies_allow": 0.15}, "r²SCAN": {"a_b_c_A": [5.291, 5.078, 5.051], "angles_deg": [87.8, 90.6, 90.0]}, "PBEsol": {"a_b_c_A": [5.273, 5.066, 5.037], "angles_deg": [87.5, 90.4, 90.0]}, "LDA": {"a_b_c_A": [5.226, 5.025, 4.994], "angles_deg": [87.2, 90.4, 90.0]}, "gap_eV": {"r²SCAN+rVV10": 4.61, "r²SCAN": 4.68, "PBEsol": 4.11, "LDA": 4.07, "HSE06": 5.77}, "last_filled_and_first_empty_levels'_shifts_from_the_polar_phase_eV": {"HSE06": [0.01, 0.42]}, "lowest_sites_found": [{"what": "anion vacancy", "bonded_sites": ["Hf", "Hf", "Hf", "Mg"], "nearest_dopant_A": 2.1}]}, "non-polar orthorhombic (Pbcn)": {"search": "PET-MAD relaxed 19 starts, of which 17 kept this phase, and r²SCAN+rVV10 refined 1.", "not_found": "In r²SCAN+rVV10 it relaxed to a structure nearer to the monoclinic phase. It ended 0.09 Å rms from the pure monoclinic phase, with 0 atoms over 0.7 Å from its sites, and 11% of the way to the tetragonal phase. That end lies at -20.0 meV per formula unit from the polar phase."}, "best-oriented polar": {"search": "PET-MAD relaxed 18 starts, of which 18 kept this phase, and r²SCAN+rVV10 refined 2.", "r²SCAN+rVV10": {"a_b_c_A": [5.275, 5.065, 4.994], "angles_deg": [89.9, 89.7, 90.0], "volume_per_cation_site_A3": 33.36, "by_element": {"Mg": {"coordination": 5.4, "bond_A": 2.105, "bader_charge_e": 1.77}, "Hf": {"coordination": 6.7, "bond_A": 2.131, "bader_charge_e": 2.73}, "O": {"coordination": 3.4, "bond_A": 2.13, "bader_charge_e": -1.37}}, "mean_stress_in_the_plane_GPa": 2.4}, "r²SCAN": {"a_b_c_A": [5.291, 5.078, 5.008], "angles_deg": [89.9, 89.7, 90.0]}, "PBEsol": {"a_b_c_A": [5.273, 5.066, 4.993], "angles_deg": [89.9, 89.7, 90.0]}, "LDA": {"a_b_c_A": [5.226, 5.025, 4.95], "angles_deg": [89.9, 89.7, 90.0]}, "gap_eV": {"r²SCAN+rVV10": 4.21, "r²SCAN": 4.3, "PBEsol": 3.79, "LDA": 3.75, "HSE06": 5.39}, "last_filled_and_first_empty_levels'_shifts_from_the_polar_phase_eV": {"HSE06": [-0.01, 0.03]}}}, "r²SCAN+rVV10_structure_of_the_polar_phase": {"cell_A": [[10.55, 0.0, 0.0], [0.0, 10.131, 0.0], [-0.003, 0.018, 10.051]], "fractional_positions": {"Mg": "0.0317 0.0291 0.0164", "Hf": "0.0164 0.0080 0.4981; 0.9854 0.2397 0.2469; 0.9851 0.2393 0.7514; 0.0160 0.5111 0.0022; 0.0175 0.5036 0.4953; 0.9852 0.7444 0.2501; 0.9893 0.7325 0.7320; 0.2317 0.0086 0.2498; 0.2278 0.0079 0.7555; 0.2652 0.2415 0.9983; 0.2662 0.2394 0.5002; 0.2344 0.5093 0.2482; 0.2340 0.5060 0.7510; 0.2627 0.7474 0.9986; 0.2677 0.7432 0.4996; 0.5168 0.0102 0.9990; 0.5174 0.0093 0.4990; 0.4833 0.2413 0.2501; 0.4838 0.2395 0.7481; 0.5104 0.5048 0.0017; 0.5162 0.5078 0.5015; 0.4818 0.7422 0.2510; 0.4820 0.7430 0.7499; 0.7381 0.0112 0.2449; 0.7372 0.0099 0.7477; 0.7692 0.2397 0.9985; 0.7675 0.2411 0.4992; 0.7345 0.5042 0.2527; 0.7334 0.5070 0.7534; 0.7479 0.7364 0.0101; 0.7642 0.7418 0.4998", "O": "0.1394 0.1512 0.1304; 0.1158 0.1445 0.3769; 0.1340 0.1409 0.6250; 0.1218 0.1547 0.8746; 0.0658 0.4131 0.1796; 0.1844 0.4084 0.4280; 0.0677 0.4087 0.6776; 0.1845 0.4150 0.9330; 0.1333 0.6472 0.1231; 0.1161 0.6434 0.3736; 0.1351 0.6417 0.6215; 0.1089 0.6459 0.8718; 0.0683 0.9106 0.1886; 0.1850 0.9105 0.4323; 0.0647 0.9074 0.6781; 0.1678 0.9056 0.9270; 0.3867 0.1064 0.1234; 0.3662 0.1064 0.3743; 0.3853 0.1061 0.6238; 0.3665 0.1040 0.8745; 0.3192 0.3432 0.1789; 0.4342 0.3396 0.4315; 0.3171 0.3402 0.6800; 0.4332 0.3395 0.9269; 0.3829 0.6075 0.1253; 0.3654 0.6064 0.3753; 0.3851 0.6064 0.6253; 0.3604 0.6093 0.8753; 0.3184 0.8426 0.1780; 0.4337 0.8412 0.4293; 0.3152 0.8404 0.6811; 0.4323 0.8433 0.9288; 0.6351 0.1436 0.1228; 0.6175 0.1431 0.3725; 0.6348 0.1442 0.6231; 0.6156 0.1430 0.8735; 0.5666 0.4081 0.1804; 0.6831 0.4089 0.4307; 0.5683 0.4104 0.6823; 0.6849 0.4139 0.9330; 0.6290 0.6396 0.1303; 0.6144 0.6440 0.3776; 0.6364 0.6435 0.6286; 0.6079 0.6421 0.8790; 0.5723 0.9046 0.1736; 0.6849 0.9088 0.4258; 0.5685 0.9088 0.6778; 0.6932 0.9082 0.9271; 0.8849 0.1106 0.1223; 0.8672 0.1049 0.3730; 0.8853 0.1068 0.6219; 0.8641 0.1107 0.8699; 0.8179 0.3411 0.1791; 0.9327 0.3394 0.4271; 0.8159 0.3416 0.6783; 0.9301 0.3509 0.9239; 0.8803 0.6067 0.1231; 0.8642 0.6067 0.3744; 0.8853 0.6006 0.6227; 0.8641 0.6407 0.8749; 0.8221 0.8435 0.1689; 0.9335 0.8377 0.4316; 0.8218 0.8410 0.6809"}}, "notes_on_the_results": {"doubts": ["The cell that is listed as tetragonal is so only on average. It has distorted with the cell's own period, and only 15% of the Hf and Zr that could have eight bonds keep them. An undistorted tetragonal phase would lie higher."]}, "run_times": ["one phase's search with PET-MAD, and its r²SCAN+rVV10 relaxations in our DFT code, 5 runs (95 atoms): 520 to 981 s each on 4 vCPUs (AMD EPYC).", "one phase's search with PET-MAD, and its r²SCAN+rVV10 relaxations in our DFT code, 5 runs (95 atoms): 533 to 1,106 s each on 8 vCPUs (AMD EPYC).", "tighter r²SCAN+rVV10 relaxations of the phases in our DFT code, 6 runs (95 atoms): 55 to 233 s each on 8 vCPUs (AMD EPYC, Intel Xeon).", "one phase's r²SCAN+rVV10 relaxations in our DFT code as a clamped film, with starts and steps from PET-MAD, 6 runs (95 atoms): 129 to 458 s each on 8 vCPUs (AMD EPYC, Intel Xeon).", "r²SCAN+rVV10 single points in our DFT code, with a search for lower electronic states and Bader charges (95 atoms): 2,298 s on 8 vCPUs (Intel Xeon).", "the phases, bands and saddle relaxed again in r²SCAN, in our DFT code, with steps from PET-MAD (95 atoms): 3,742 s on 8 vCPUs (Intel Xeon).", "tighter r²SCAN relaxations of the phases in our DFT code (95 atoms): 541 s on 8 vCPUs (Intel Xeon).", "r²SCAN single points in our DFT code, with a search for lower electronic states (95 atoms): 1,517 s on 8 vCPUs (Intel Xeon).", "the phases, bands and saddle relaxed again in PBEsol, in our DFT code, with steps from PET-MAD (95 atoms): 1,855 s on 8 vCPUs (AMD EPYC).", "tighter PBEsol relaxations of the phases in our DFT code (95 atoms): 301 s on 8 vCPUs (AMD EPYC).", "PBEsol single points in our DFT code, with a search for lower electronic states (95 atoms): 245 s on 8 vCPUs (Intel Xeon).", "the phases, bands and saddle relaxed again in LDA, in our DFT code, with steps from PET-MAD (95 atoms): 2,490 s on 8 vCPUs (Intel Xeon).", "tighter LDA relaxations of the phases in our DFT code (95 atoms): 176 s on 8 vCPUs (AMD EPYC).", "LDA single points in our DFT code, with a search for lower electronic states (95 atoms): 219 s on 8 vCPUs (AMD EPYC).", "HSE06 single points in our DFT code, with a search for lower electronic states (95 atoms): 12,421 s on 16 vCPUs (Intel Xeon)."]}